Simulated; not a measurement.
{"formula": "Y2Rh5Zn2Sn", "space_group": "P4/mbm", "property": "Bader charges", "method": {"name": "r²SCAN, with Bader's analysis of the density", "program": "our DFT code", "known_error": "In our tests on over 100 crystals, our DFT code's and VASP's mean charges of an element differed by 0.01 e in the median, and by about 0.3 e at most, in perchlorates, where our DFT code's match a calculation with all the electrons."}, "notes": ["Sites are numbered by element in the order of the structure's list, and are given only where an element's atoms differ by 0.05 e or more.", "A Bader charge is not an oxidation state: in a salt it's usually smaller, and in an alloy it also counts how the atoms share the space.", "Our own script averages the atoms' charges, and gives any maximum of the density on a bond between two like atoms of a non-metal or metalloid to those atoms.", "Electrons between the atoms, as in an electride, count as an atom's unless the density has a maximum there.", "The values leave out spin–orbit coupling."], "values": {"mean_charges_e": {"Y": 1.75, "Rh": -0.82, "Zn": 0.06, "Sn": 0.49}, "charges_of_unlike_sites_e": {"Rh1": -0.87, "Rh2": -0.81}, "mean_basin_volumes_Å3": {"Y": 14.3, "Rh": 19.6, "Zn": 11.8, "Sn": 17.9}}, "structure": {"cell": {"a": 9.634, "c": 3.621}, "sites": [["Y", "4g", 0.174, 0.674, 0], ["Rh", "2c", 0, 0.5, 0.5], ["Rh", "8j", 0.0682, 0.2059, 0.5], ["Zn", "4g", 0.3765, 0.8765, 0], ["Sn", "2a", 0, 0, 0]], "relaxed_in": "r²SCAN", "starting_structure": "a calculated one from the Alexandria database"}, "ground_state": {"method": "r²SCAN", "program": "our DFT code", "energy_above_hull_meV_per_atom": 0, "magnetic_order": "none"}, "run_times": {"this_property": ["Our DFT code, r²SCAN single point with Bader charges (20 atoms, 252 k-points): 25 s on 16 vCPUs (Intel Xeon)."]}}